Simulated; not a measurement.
{"formula": "ZrTi4Fe5", "space_group": "P4/mmm", "property": "relaxed structure and formation energy", "method": {"name": "r²SCAN", "program": "dft", "known_error": "On magnetic metals in our tests, it missed measured formation enthalpies by 0.08 eV per atom and volumes by 2% on average. Its competing phases and elements may have used any of our builds. Put on one zero, their energies agreed within 0.13 meV per atom in nine of ten, but about one magnetic run in fifty ended in another state."}, "notes": ["A learned potential took the relaxation's first steps, and DFT finished it. No distortion of lower symmetry was looked for, except any that an order of spins or orbitals brings, so the crystal may be unstable against one.", "The hull is built from a list of measured and predicted phases of these elements, in the same method. Most of those were relaxed by a learned potential and then loosely by DFT, which in a few left the potential's cell as it was.", "In our tests the cohesive energies of 22 transition metals missed by 0.4 eV per atom on average, and a compound carries its elements' errors in proportion.", "The states at the Fermi level are averaged over about 0.1 eV.", "A label such as Ti1 counts that element's sites, in the structure's order.", "Our list of phases has no other structure of this formula, so none was compared.", "r²SCAN puts the magnetic metals Cr, Fe and Co too low in energy beside many of their compounds, so one that has been made can seem unstable, most of all where that element is among its competing phases. In our tests, the formation energies of CoSb, Co₂P, Zr₂Co, HfCo₂, FeGe, FeSi and Cr₃Si lay about 0.1 to 0.2 eV per atom above measured ones, but those of Pt's alloys with Cr or Fe (CrPt₃, FePt, FePt₃ and Fe₃Pt) lay about as far below.", "r²SCAN can give a metal moments that are too large, or that the real one lacks, and can choose the wrong order."], "structure": {"cell": {"a": 3.042, "c": 15.31}, "sites": [["Zr", "1a", 0, 0, 0], ["Ti", "2g", 0, 0, 0.2075], ["Ti", "2g", 0, 0, 0.4029], ["Fe", "1d", 0.5, 0.5, 0.5], ["Fe", "2h", 0.5, 0.5, 0.1136], ["Fe", "2h", 0.5, 0.5, 0.3065]], "relaxed_in": "r²SCAN", "before_relaxation": {"source": "a calculated one from the Alexandria database", "space_group": "P4/mmm", "cell": {"a": 2.986, "c": 15.115}, "sites": [["Zr", "1a", 0, 0, 0], ["Ti", "2g", 0, 0, 0.2076], ["Ti", "2g", 0, 0, 0.4026], ["Fe", "1d", 0.5, 0.5, 0.5], ["Fe", "2h", 0.5, 0.5, 0.114], ["Fe", "2h", 0.5, 0.5, 0.3063]]}}, "values": {"formation_energy_eV_per_atom": -0.154, "energy_above_hull_meV_per_atom": 59, "cohesive_energy_eV_per_atom": 4.93, "band_gap_eV": 0.0, "states_at_fermi_level_per_eV_per_atom": 0.67, "unenhanced_sommerfeld_coefficient_mJ_per_K2_per_mol_of_atoms": 1.58, "density_g_per_cm3": 6.59, "volume_Å3_per_atom": 14.16, "magnetic_order": "ferrimagnetic", "kind_of_order_is_decided_in_this_method": true, "net_moment_μB_per_formula_unit": 3.1, "dimensions_of_bonding": 3, "is_polar": false, "nearest_neighbours_Å": {"Ti–Fe": 2.59, "Zr–Fe": 2.77}, "neighbours": {"Zr": "8 Fe at 2.77 Å, 4 Zr at 3.04 Å and 2 Ti at 3.18 Å", "Ti1": "8 Fe (4 at 2.59 and 4 at 2.63 Å), 5 Ti (1 at 2.99 and 4 at 3.04 Å) and 1 Zr at 3.18 Å", "Ti2": "8 Fe at 2.61 Å and 6 Ti (1 at 2.97, 1 at 2.99 and 4 at 3.04 Å)", "Fe1": "8 Ti at 2.61 Å and 6 Fe (2 at 2.96 and 4 at 3.04 Å)", "Fe2": "4 Ti at 2.59 Å, 4 Zr at 2.77 Å and 5 Fe (1 at 2.95 and 4 at 3.04 Å)", "Fe3": "8 Ti (4 at 2.61 and 4 at 2.63 Å) and 6 Fe (1 at 2.95, 1 at 2.96 and 4 at 3.04 Å)"}, "lowest_mixture_of_other_formulas": [{"formula": "TiFe", "space_group": "Pm-3m", "share_of_atoms": 0.8, "formation_energy_eV_per_atom": -0.228, "structure_is_from": "the Materials Project"}, {"formula": "ZrFe2", "space_group": "Fd-3m", "share_of_atoms": 0.15, "formation_energy_eV_per_atom": -0.199, "structure_is_from": "the Materials Project"}, {"formula": "Zr", "share_of_atoms": 0.05}], "energy_above_that_mixture_meV_per_atom": 59}, "notes_on_the_results": {"notes": ["The formation energy is relative to ω-Zr (lower in r²SCAN than its usual form), ω-Ti (lower in r²SCAN than its usual form) and ferromagnetic bcc Fe."]}, "run_times": {"relaxation_and_ground_state": ["The learned potential PET-OMat, first guess at the structure, which DFT may not use (10 atoms): 12 s on 4 vCPUs (AMD EPYC).", "r²SCAN single point, 6 runs (10 atoms, spin-polarised): from 13 s (64 k-points) to 65 s (400 k-points, light settings) on 4 vCPUs (AMD EPYC), summing to 4.2 min.", "r²SCAN single point, 2 runs (20 atoms, 200 k-points, spin-polarised, light settings): 2.9 to 3.1 min each on 16 vCPUs (AMD EPYC).", "r²SCAN relaxation, 12 runs: from 11 s (10 atoms, 676 k-points, 3 steps) to 53 s (20 atoms, 338 k-points, spin-polarised, 4 steps) on 16 vCPUs (AMD EPYC), summing to 5.6 min.", "r²SCAN single point, 21 runs (10 atoms): from 11 s (507 k-points, light settings) to 79 s (507 k-points, spin-polarised, light settings) on 4 vCPUs (AMD EPYC), summing to 10 min.", "r²SCAN single point, 10 runs (spin-polarised): from 15 s (10 atoms, 676 k-points) to 79 s (20 atoms, 338 k-points) on 16 vCPUs (AMD EPYC), summing to 4.8 min.", "r²SCAN single point with band energies (10 atoms, 676 k-points, bands at 162 k-points, spin-polarised): 23 s on 16 vCPUs (AMD EPYC).", "Together these used 5.5 vCPU-hours."]}}